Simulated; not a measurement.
{"formula": "Tl3Y2NpTe6", "space_group": "C2/m", "property": "band gap", "method": {"name": "HSE06, without phonons or spin–orbit coupling", "program": "dft", "known_error": "We have no test on such magnets, and in our tests on four magnetic dioxides of actinides HSE06 missed the measured gap by 0.3 eV on average."}, "notes": ["Whether the gap is direct is judged in the zone of the magnetic cell, which is twice as large as the crystal's primitive cell and folds its bands.", "HSE06 with spin–orbit coupling isn't set up here for magnets.", "Spin–orbit coupling, which is left out, splits a partly filled f shell, and may change this gap markedly.", "The remaining notes are on the crystal's structure and ground state.", "A partly filled 5f shell has several states in r²SCAN, and a calculation can end in one that is up to 0.1 eV per atom above the lowest, with another gap and another ranking of the magnetic orders.", "The ground state's moments on neptunium are the spins alone, without the orbital moments that spin–orbit coupling brings. The real moments on neptunium, and their order, may be quite different, or they may vanish.", "r²SCAN+rVV10 can choose the wrong magnetic order, or give one to a crystal that really has none."], "caution": "The crystal's structure or ground state is in some doubt; see the notes after the results.", "values": {"band_gap_eV": 1.08, "gap_type": "indirect", "least_direct_gap_eV": 1.73, "band_gap_with_spin_orbit_eV": null}, "structure": {"cell": {"a": 7.72, "b": 13.366, "c": 8.462, "beta": 107.7}, "sites": [["Tl", "2a", 0, 0, 0], ["Tl", "4g", 0, 0.3358, 0], ["Y", "4h", 0, 0.167, 0.5], ["Np", "2d", 0, 0.5, 0.5], ["Te", "4i", 0.2321, 0, 0.7159], ["Te", "8j", 0.2426, 0.3302, 0.718]], "relaxed_in": "r²SCAN+rVV10", "starting_structure": "a calculated one from the Alexandria database"}, "ground_state": {"method": "r²SCAN+rVV10", "program": "dft", "energy_above_hull_meV_per_atom": 2, "band_gap_eV": 0.94, "band_gap_with_spin_orbit_eV": 0.72, "magnetic_order": "antiferromagnetic", "kind_of_order_is_decided_in_this_method": false}, "notes_on_the_results": {"notes": ["The remaining notes are on the crystal's structure and ground state.", "The magnetic order is undecided, since the lowest states are too close to rank with confidence.", "The ground state's band edges weren't searched for again with spin–orbit coupling, so its gap with that may be too wide."]}, "run_times": {"this_property": ["HSE06 single point with band energies, 2 runs (24 atoms, 12 k-points, bands at 4 k-points, spin-polarised): 21 to 80 min each on 32 vCPUs (Intel Xeon).", "PBEsol+U single point, 2 runs (24 atoms, 4 k-points, spin-polarised): 50 s to 4.6 min each on 4 vCPUs (Intel Xeon).", "PBEsol+U single point (24 atoms, 4 k-points, spin-polarised): 6.9 min on 16 vCPUs (Intel Xeon).", "PBEsol+U search for the lowest filling of the orbitals (24 atoms, 4 k-points, spin-polarised, light settings): 2.4 min on 4 vCPUs (Intel Xeon).", "Together these used 56 vCPU-hours."]}}